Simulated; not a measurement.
{"formula": "Ca3Pd4P4", "space_group": "Pmmm", "property": "Bader charges", "method": {"name": "r²SCAN, with Bader's analysis of the density", "program": "our DFT code", "known_error": "In our tests on over 100 crystals, our DFT code's and VASP's mean charges of an element differed by 0.01 e in the median, and by about 0.3 e at most, in perchlorates, where our DFT code's match a calculation with all the electrons."}, "notes": ["Sites are numbered by element in the order of the structure's list, and are given only where an element's atoms differ by 0.05 e or more.", "A Bader charge is not an oxidation state: in a salt it's usually smaller, and in an alloy it also counts how the atoms share the space.", "Our own script averages the atoms' charges, and gives any maximum of the density on a bond between two like atoms of a non-metal or metalloid to those atoms.", "Electrons between the atoms, as in an electride, count as an atom's unless the density has a maximum there."], "structure": {"cell": {"a": 4.056, "b": 4.092, "c": 12.094}, "sites": [["Ca", "1a", 0, 0, 0], ["Ca", "2r", 0, 0.5, 0.296], ["Pd", "1c", 0, 0, 0.5], ["Pd", "1h", 0.5, 0.5, 0.5], ["Pd", "2s", 0.5, 0, 0.188], ["P", "2s", 0.5, 0, 0.3819], ["P", "2t", 0.5, 0.5, 0.0929]], "relaxed_in": "r²SCAN", "starting_structure": "a calculated one from the Open Quantum Materials Database"}, "values": {"mean_charges_e": {"Ca": 1.45, "Pd": -0.41, "P": -0.67}, "charges_of_unlike_sites_e": {"Pd1": -0.2, "Pd2": -0.22, "Pd3": -0.62, "P1": -0.6, "P2": -0.74}, "mean_basin_volumes_Å3": {"Ca": 13.1, "Pd": 20.1, "P": 20.3}}, "ground_state": {"method": "r²SCAN", "program": "our DFT code", "energy_above_hull_meV_per_atom": 0, "magnetic_order": "none"}, "run_times": {"this_property": ["Our DFT code, r²SCAN single point with Bader charges (11 atoms, 432 k-points): 36 s on 4 vCPUs (AMD EPYC)."]}}